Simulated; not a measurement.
{"formula": "K2MoBr5Cl", "space_group": "C2", "property": "effective masses", "method": {"name": "r²SCAN+U+rVV10 without spin–orbit coupling or phonons, as the bare bands' conductivity masses, averaged over each edge's carriers at 300 K", "program": "The DFT code and BoltzTraP2 26.3.1", "known_error": "We have no test on magnets, whose masses depend strongly on the functional and the U."}, "notes": ["A carrier's mass is the harmonic mean over directions.", "The distance to the next band is the least at one k-point, among the states within 0.1 eV of the edge.", "The moments are held in their order, which a real crystal may have lost at 300 K. Another order, even of nearly the same energy, can halve or double a heavy mass.", "Values are capped at 50 mₑ. A heavier mass is only rough, and the interpolation's noise can make it far too light.", "These masses can depend strongly on the U, and with the same U two codes differed by a quarter in one of our tests. Real carriers in such a crystal may hop as small polarons, which are left out.", "The remaining notes are on the crystal's structure and ground state.", "r²SCAN+U+rVV10 can choose the wrong magnetic order, or give one to a crystal that really has none.", "With a U, an order of the d orbitals can distort a crystal far more than it really does."], "caution": "The crystal's structure or ground state is in some doubt; see the notes after the results.", "values": {"electron_mass_mₑ": 1.3, "electron_masses_by_direction_mₑ": {"along a": 0.89, "along b": 0.9, "normal to the ab plane": "over 50"}, "electron_density_of_states_mass_mₑ": 2.2, "effective_density_of_conduction_states_at_300_K_per_cm3": 8.2e+19, "distance_to_the_next_conduction_band_of_its_spin_eV": 1.27, "hole_mass_mₑ": 1.8, "hole_masses_by_direction_mₑ": {"at 2° from a": 1.3, "along b": 1.4, "at 2° from the normal to the ab plane": 4.6}, "hole_density_of_states_mass_mₑ": 3.1, "effective_density_of_valence_states_at_300_K_per_cm3": 1.4e+20, "distance_to_the_next_valence_band_of_its_spin_eV": 0.0}, "structure": {"cell": {"a": 10.021, "b": 10.08, "c": 7.319, "beta": 132.89}, "sites": [["K", "2a", 0, 0, 0], ["K", "2a", 0, 0.4893, 0], ["Mo", "2b", 0, 0.7472, 0.5], ["Br", "2b", 0, 0.4959, 0.5], ["Br", "4c", 0.2131, 0.7459, 0.9805], ["Br", "4c", 0.2239, 0.2424, 0.4505], ["Cl", "2b", 0, 0.9826, 0.5]], "relaxed_in": "r²SCAN+U+rVV10 (U = 2.7 eV on Mo)", "starting_structure": "a calculated one from the Alexandria database"}, "ground_state": {"method": "r²SCAN+U+rVV10", "program": "dft", "energy_above_hull_meV_per_atom": 19, "magnetic_order": "antiferromagnetic"}, "notes_on_the_results": {"notes": ["Electrons: 0.89 mₑ along a, 0.90 along b and 68000 normal to the ab plane, with a harmonic mean of 1.34. Their density-of-states mass, with all bands and valleys, is 2.20 mₑ. At the edge's own wavevector, the next band of its spin lies 1.30 eV higher. Among the states within 0.1 eV of the edge, that vertical distance falls to about 1.27 eV.", "The magnetic cell is twice as large as the crystal's primitive cell. That folds the bands, so the next band can be the same one, brought from another wavevector.", "The remaining notes are on the crystal's structure and ground state.", "The crystal's relaxation began in space group I4mm with 9 atoms in the primitive cell, and didn't keep that symmetry.", "The gap in r²SCAN+U+rVV10 may be too narrow, but a U on Mo or W can also open a gap in a crystal that is really a metal."]}, "run_times": {"this_property": ["r²SCAN+U+rVV10 single point with band energies, 6 runs (18 atoms, 72 k-points, spin-polarised): from 12 s (bands at 10 k-points) to 2.9 min (bands at 320 k-points) on 16 vCPUs, summing to 9.5 min.", "BoltzTraP2, band interpolation and Boltzmann transport (18 atoms, 18 bands, 491 irreducible k-points): 26 s on 4 vCPUs (AMD EPYC).", "Together these used 2.6 vCPU-hours."]}}